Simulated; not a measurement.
{"formula": "HfPdPtAu", "space_group": "I-4m2", "property": "phonon-limited electrical resistivity", "method": {"name": "Harmonic phonons and their coupling to the electrons by linear response in PBEsol, with spin–orbit coupling, and then the Boltzmann equation, whose result our own script scales to the converged plasma energy", "program": "dft", "known_error": "In our tests on 16 heavy metals it gave 0.6 to 1.3 times the measured resistivities, and typically 0.85 times."}, "notes": ["Pd and Pt are ordered here on sites with like surroundings, over which a real sample may mix them at random. The resistivity is the ordered model's. Scattering by disorder is left out, and can far outweigh the phonons', so the disordered alloy's may be many times higher.", "The mesh of phonons stands for a supercell 11 Å wide. The electrons' smearing of 0.4 eV, with which the phonons were calculated, can hide a weak charge-density wave. For the sums over the Fermi surface, the phonons and their coupling were interpolated onto a much denser mesh.", "The resistivity that is given without an axis is the inverse of the conductivity's mean over directions, the mean free path is a mean too, and the plasma energy a root mean square.", "In our tests on 19 superconductors, which were without spin–orbit coupling, λ in PBEsol missed the value inferred from experiment by a factor of 1.4 on average.", "It's in PBEsol since we don't run r²SCAN's linear response with spin–orbit coupling."], "caution": "Some of these results are doubtful; see the notes after them.", "values": {"resistivity_300K_microohm_cm": 8.9, "resistivity_by_axis_300K_microohm_cm": {"a": 11, "c": 6.5}, "resistivity_rise_300K_percent_per_K": 0.35, "resistivity_77K_microohm_cm": 1.6, "resistivity_of_8nm_wire_along_best_of_three_axes_300K_microohm_cm": 19, "current_weighted_mean_free_path_300K_nm": 18, "drude_lifetime_300K_fs": 26, "electronic_thermal_conductivity_by_wiedemann_franz_300K_W_per_m_K": 82, "plasma_energy_eV": 4.6, "plasma_energy_by_axis_eV": {"a": 4.2, "c": 5.4}, "root_mean_square_fermi_speed_1e6_m_per_s": 0.67, "states_of_both_spins_at_fermi_level_per_eV_per_atom": 0.29, "electron_phonon_coupling_lambda": 0.16, "transport_electron_phonon_coupling": 0.17, "phonon_energy_below_which_half_of_the_transport_coupling_lies_meV": 14, "phonon_energy_below_which_half_of_the_resistivity_at_77K_lies_meV": 13}, "structure": {"cell": {"a": 4.06, "c": 8.043}, "sites": [["Hf", "2a", 0, 0, 0], ["Pd", "2c", 0, 0.5, 0.25], ["Pt", "2d", 0, 0.5, 0.75], ["Au", "2b", 0, 0, 0.5]], "relaxed_in": "r²SCAN", "starting_structure": "a calculated one from the Alexandria database"}, "ground_state": {"method": "r²SCAN", "program": "dft", "energy_above_hull_meV_per_atom": 10, "magnetic_order": "none"}, "notes_on_the_results": {"notes": ["The values aren't for the structure given, but for the one to which it relaxes again in PBEsol without spin–orbit coupling, where its volume is 1.9% smaller.", "In μΩ cm, the resistivity is 1207 times the transport coupling, λ_tr, over the square of the plasma energy in eV, times 0.97 for how fully 300 K excites the phonons, and times 0.98 for the rest: the current favours the states that scatter least, and the bands change within kT of the Fermi level. The rise with temperature and the value at 77 K are by Ziman's formula, which at 77 K lay 10 to 80% above the full Boltzmann equation in our tests.", "The wire is a square one along c, the best of three directions at right angles, whose walls scatter every electron diffusely. Wires in other directions may differ: in our two tests on cubic metals, they gave up to 7% more in NiAl, and about twice as much in ReO₃.", "The mean free path isn't scaled to the converged plasma energy, and its convergence with the mesh for the Fermi surface wasn't checked. With an eighth of the points on the mesh for the Fermi surface, the resistivity comes out within 1%, and the wire's differs by under 1%. The full mesh's density of states is within 3% of the converged one. The phonons' own mesh wasn't refined. At q = (0.5, 0, 0.5) in the reciprocal axes of the cell that is given, where a distortion would double the primitive cell, the phonons are merely interpolated, so an instability there could be missed."]}, "run_times": {"this_property": ["PBEsol single point (4 atoms, 128 k-points): 6 s on 4 vCPUs (Intel Xeon).", "PBEsol relaxation, 2 runs (4 atoms, 5 steps): 12 s (600 k-points) and 50 s (3,456 k-points) on 4 vCPUs (Intel Xeon).", "PBEsol+SOC DFPT electron–phonon coupling with its ground state, Boltzmann resistivity and Eliashberg equations (4 atoms, 432 k-points, 16-point q-mesh, 8,192-point fine k- and q-mesh): 3.6 h on 60 vCPUs (Intel Xeon).", "Together these used 216 vCPU-hours."]}}